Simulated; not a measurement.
{"formula": "Ba3YFe2O8", "space_group": "P-3m1", "property": "Bader charges", "method": {"name": "r²SCAN+U (U = 2.5 eV on Fe), with Bader's analysis of the density", "program": "our DFT code", "known_error": "In our tests on over 100 crystals, our DFT code's and VASP's mean charges of an element differed by 0.01 e in the median, and by about 0.3 e at most, in perchlorates, where our DFT code's match a calculation with all the electrons."}, "notes": ["Sites are numbered by element in the order of the structure's list, and are given only where an element's atoms differ by 0.05 e or more.", "A Bader charge is not an oxidation state: in a salt it's usually smaller, and in an alloy it also counts how the atoms share the space.", "Our own script averages the atoms' charges, and gives any maximum of the density on a bond between two like atoms of a non-metal or metalloid to those atoms.", "Electrons between the atoms, as in an electride, count as an atom's unless the density has a maximum there.", "The remaining notes are on the crystal's structure and ground state.", "r²SCAN+U can choose the wrong magnetic order, or give one to a crystal that really has none."], "caution": "The crystal's structure or ground state is in some doubt; see the notes after the results.", "structure": {"cell": {"a": 5.952, "c": 7.536}, "sites": [["Ba", "1a", 0, 0, 0], ["Ba", "2d", "1/3", "2/3", 0.3442], ["Y", "1b", 0, 0, 0.5], ["Fe", "2d", "1/3", "2/3", 0.7875], ["O", "2d", "1/3", "2/3", 0.0231], ["O", "6i", 0.1698, 0.8302, 0.6824]], "relaxed_in": "r²SCAN+U (U = 2.5 eV on Fe)", "starting_structure": "a calculated one from the Alexandria database"}, "values": {"mean_charges_e": {"Ba": 1.59, "Y": 2.19, "Fe": 1.77, "O": -1.31}, "charges_of_unlike_sites_e": {"Ba1": 1.65, "Ba2": 1.56, "O1": -1.23, "O2": -1.34}, "mean_basin_volumes_Å3": {"Ba": 24.4, "Y": 11.8, "Fe": 9.3, "O": 15.9}}, "ground_state": {"method": "r²SCAN+U", "program": "our DFT code", "energy_above_hull_meV_per_atom": 84, "magnetic_order": "ferromagnetic", "kind_of_order_is_decided_in_this_method": false}, "notes_on_the_results": {"notes": ["The remaining notes are on the crystal's structure and ground state.", "The magnetic order is undecided, since the lowest states are too close to rank with confidence.", "The gap depends on the order: in r²SCAN+U and on the same k-points, another state, with opposed spins and no net moment, has a gap of 0.26 eV.", "The Fe ions lie on a symmetry axis and, by a rough count from the net moment, may have their d level partly filled. Uniform strains that split it led to no clearly lower state, but no run started from a Jahn–Teller distortion that alternates from ion to ion. So r²SCAN+U could have missed a gap that needs such a distortion, or an order of the orbitals or charges.", "The ground state's Fermi level lies about 0.1 eV below a gap of about 2.6 eV, with 1 hole between them for every 14 atoms.", "The crystal comes out as a metal with its U, which suits insulators: a U favours moments, and an order of charges or orbitals that would open a gap can be missed."]}, "run_times": {"this_property": ["Our DFT code, r²SCAN+U single point with Bader charges (14 atoms, 576 k-points, spin-polarised): 55 s on 16 vCPUs (Intel Xeon)."]}}